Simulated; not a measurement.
{"what": "the O 1s, Si 2p and Zr 3d XPS lines at a defect", "defect": "interstitial H", "place": "2.8 Å into the amorphous SiO₂ from interface 2, orthorhombic Hf₀.₅Zr₀.₅O₂(100) over amorphous SiO₂", "stack": "orthorhombic Hf₀.₅Zr₀.₅O₂(100) on amorphous SiO₂", "series": ["XPS lines: interstitial H in a stack of orthorhombic Hf₀.₅Zr₀.₅O₂(100) on amorphous SiO₂, by its depth at interface 2, orthorhombic Hf₀.₅Zr₀.₅O₂(100) over amorphous SiO₂"], "model": "The clean cell has 261 atoms and is 11.3 × 11.3 Å in the plane. It repeats 13 Å of orthorhombic Hf₀.₅Zr₀.₅O₂ and 13 Å of amorphous SiO₂, with no vacuum. The periodic stack has 13 Å of orthorhombic Hf₀.₅Zr₀.₅O₂(100), at its own lattice, and 13 Å of amorphous SiO₂, with two abrupt interfaces and no hydrogen. The crystal's longest axis is normal to the interfaces, so it is polarised along them, and not across them. The glass was melted and quenched between the crystal's faces, with springs to keep the crystal whole, on the learned potential NEP89, and then annealed on the learned potential PET-MAD, while a restraint kept the layers from polarising along the normal. This one was chosen from 8 that r²SCAN relaxed, by their energies, gaps, built-in fields and odd coordinations. It was made with Hf, of which Zr then replaced half, in an ordered pattern. r²SCAN aged it by keeping whichever of 252 local disturbances lowered it, and relaxed its atoms and its period. It is one model of many possible local structures.", "method": "XPS binding energies by ΔSCF in VASP 6.6.1, with plane waves to 420 eV and PAW potentials, in the screened hybrid HSE06, the meta-GGA r²SCAN and the GGA PBEsol, each self-consistent. A binding energy is the total energy with one core electron taken from one atom, less the ground state's, with the atoms held. The valence electrons relax about the hole. The hole is spherical and has no spin, and the other core electrons are frozen, so there are no multiplets, spin–orbit splittings, satellites or widths. The structures were relaxed beforehand in our DFT code's HSE06. The runs have the one k-point (¼, ¼, ¼). The electron leaves the cell, and the hole's periodic images are removed by this study's own solution of Komsa and Pasquarello's model, with the layers' calculated optical permittivities. That leaves a lone hole at its nearest interface, with the thick layer on each side going on for ever, and with any layer of under 8.5 Å between them as it is. No layer has free carriers. The defect has the lowest form that a search found near its site, from starts that were built by rule or proposed by learned potentials. It's named as it was built, and its bonds show what it became. Only a few of the added and near atoms have a hole. Most near ones were picked for a bond to an added atom or for the largest change of their potential in our DFT code, so they aren't typical. Each charge has the spin that a search for lower electronic states found in our DFT code, and keeps it with the hole. Of the charges that stayed at the defect, those given are up to three that HSE06 has lowest as the Fermi level crosses the gap of orthorhombic Hf₀.₅Zr₀.₅O₂, with the one at its top, and the neutral one of a bare O vacancy. None under −4 was tried, and those over +4 only for some impurities and added protons. The defect's own images are removed by that model too, with static permittivities, and its cell is lined up with the clean stack at the far atoms. The PAW files are H, Hf_sv_GW, O, Si_GW and Zr_sv. VASP's warning from BRMIX comes once, as a charged cell's run starts from neutral atoms' densities, and is harmless there. Where mixing didn't settle, a run went on by direct minimisation, and any error from FEXCP is that first try's.", "known_errors": "Against measurements, this study's HSE06 values (r²SCAN's at metals) were off on average by 0.32 eV (28.4%) in 55 shifts of atoms at interfaces or defects (with the right sign in 50 of the 51 of 0.3 eV or more), 0.33 eV (12.1%) in 16 shifts between layers (with the right sign in 16 of the 16 of 0.3 eV or more) and 0.42 eV (42% of a typical shift of 1 eV) in 38 lines counted from another element's or from a metal's Fermi level. Our marks are 25% with nine right signs in ten for each of the first two groups, and 0.5 eV for the third. By those, the first misses. Without GeO₂'s values, whose miss led us to change Ge's PAW file, the first group was 0.29 eV (26.6%) off, and the first misses. 49 more measured values have no calculated one. A measured peak's assignment to a bonding is itself often inferred, and some were measured on another shell, as Ga's and Ge's 3d. Of the shifts in the first two groups, O's 12 were 0.50 eV (32.1%) off; Si's 36 were 0.20 eV (10.8%) off. As a test of the frozen core, HSE06's shifts between gas molecules were set against all-electron ΔSCF in PySCF: O 1s was, on average over 15 shifts, 0.02 eV (1%) off; Si 2p was, on average over 5 shifts, 0.26 eV (12%) too large; Zr 3d was, in one shift, 0.09 eV (4%) too large. In r²SCAN, a cell of twice the area moved six shifts in three clean stacks by up to 0.04 eV (4% of a shift of 1 eV), and a 4 × 4 mesh of k-points by up to 0.01. A shift between two layers includes this model's interface dipole. Its error can only be judged from the band offsets, which have the functional's own error too. Over this study's defects the size checks average 0.02, 0.03 and 0.07 eV at charges 0, ±1 and ±2 (about 9, 3 and 6% of the initial-state changes), though far-reaching forms have none. At ±3 and ±4, where few have one, the correction for the defect's images averages 0.4 eV (25%). No higher charge has one, so those are the least sure. ", "conventions": "A shift is positive where the binding energy is higher, and counts from a layer's mean line in the clean stack: O 1s and Zr 3d from that of the orthorhombic Hf₀.₅Zr₀.₅O₂ and Si 2p from that of the amorphous SiO₂. A mean line is that of the layer's regular inner atoms, with their mean initial state and the mean screening of up to three of them. A shift's initial-state part is that of the core's Kohn–Sham level in the ground state, and its final-state part is the rest, which comes from how the hole is screened. Each binding energy is calculated as a difference from the same line in a gas, and put on an absolute scale by the measured O 1s at 539.9 eV in H₂O (as given in Huang, J. Chem. Theory Comput., 20, 7990, 2024) and Si 2p at 107.3 eV in SiH₄ (as given in Ozaki, arXiv:1607.05544, 2016). A shift uses no measured value. The valence edge of orthorhombic Hf₀.₅Zr₀.₅O₂ is its bulk's, at the layer's middle in the clean stack, in each functional's own bands, and a crystal's includes spin–orbit coupling. Its distance from this cell's last filled level is our DFT code's, with r²SCAN's for PBEsol. A measurement from the Fermi level is higher by that level's height over the edge. An IAO charge is an atom's charge in our DFT code's intrinsic atomic orbitals, in HSE06, without the hole. Atoms keep their numbers in the clean stack. A depth counts from the plane that divides two layers, which an interface's own atoms can lie on either side of. Interface 1 is orthorhombic Hf₀.₅Zr₀.₅O₂(100) under amorphous SiO₂. Interface 2 is orthorhombic Hf₀.₅Zr₀.₅O₂(100) over amorphous SiO₂. Added atoms follow the last. A change is an atom's binding energy with the defect, less its own in the clean stack. Places in Å count from the defect's centre, with z across the layers. A size check is what a cell of twice the area, relaxed again, would add to a line's initial-state part, going by the potential at that atom in our DFT code's HSE06. The values don't include it.", "mean_lines_of_the_clean_stack": [{"line": "Zr 3d", "layer": "orthorhombic Hf₀.₅Zr₀.₅O₂", "inner_atoms": 15, "of_which_a_hole_counts_in_the_mean": 3, "shift_eV": "the zero", "Zr 3d binding energy from the valence edge of orthorhombic Hf₀.₅Zr₀.₅O₂, less that of gaseous ZrF₄ from the vacuum, eV": {"HSE06": -11.93, "r²SCAN": -11.14, "PBEsol": -10.85}, "standard_deviation_of_their_initial_state_shifts_in_PBEsol_eV": 0.07, "slope_of_the_layer's_initial_state_shifts_along_z_in_PBEsol_eV_per_nm": 0.14, "part of the line that is screening by the other layers, in the continuum model, eV": 0.05}, {"line": "O 1s", "layer": "orthorhombic Hf₀.₅Zr₀.₅O₂", "inner_atoms": 46, "of_which_a_hole_counts_in_the_mean": 3, "shift_eV": "the zero", "O 1s binding energy from the valence edge of orthorhombic Hf₀.₅Zr₀.₅O₂, eV": {"HSE06": 527.29, "r²SCAN": 527.99, "PBEsol": 528.4}, "standard_deviation_of_their_initial_state_shifts_in_PBEsol_eV": 0.2, "slope_of_the_layer's_initial_state_shifts_along_z_in_PBEsol_eV_per_nm": 0.14, "part of the line that is screening by the other layers, in the continuum model, eV": 0.05}, {"line": "Si 2p", "layer": "amorphous SiO₂", "inner_atoms": 22, "of_which_a_hole_counts_in_the_mean": 3, "shift_eV": "the zero", "Si 2p binding energy from the valence edge of orthorhombic Hf₀.₅Zr₀.₅O₂, eV": {"HSE06": 100.08, "r²SCAN": 100.8, "PBEsol": 100.9}, "standard_deviation_of_their_initial_state_shifts_in_PBEsol_eV": 0.19, "slope_of_the_layer's_initial_state_shifts_along_z_in_PBEsol_eV_per_nm": -0.28, "part of the line that is screening by the other layers, in the continuum model, eV": -0.11}, {"line": "O 1s", "layer": "amorphous SiO₂", "inner_atoms": 40, "of_which_a_hole_counts_in_the_mean": 3, "shift_eV": {"HSE06": 1.84, "r²SCAN": 1.93, "PBEsol": 1.84}, "O 1s binding energy from the valence edge of orthorhombic Hf₀.₅Zr₀.₅O₂, eV": {"HSE06": 529.13, "r²SCAN": 529.92, "PBEsol": 530.24}, "standard_deviation_of_their_initial_state_shifts_in_PBEsol_eV": 0.16, "slope_of_the_layer's_initial_state_shifts_along_z_in_PBEsol_eV_per_nm": -0.28, "part of the line that is screening by the other layers, in the continuum model, eV": -0.11}], "the_same_atoms_in_the_clean_stack": [{"atom": "O124", "place": "1.8 Å into the orthorhombic Hf₀.₅Zr₀.₅O₂ from interface 2", "bonds_angstrom": {"Zr2": 2.012, "Hf6": 2.117, "Zr11": 2.285}, "bond_angles_degrees": [103, 113, 141], "iao_charge": -0.81, "O 1s shift, eV": {"HSE06": -0.06, "r²SCAN": -0.05, "PBEsol": -0.06}, "parts_of_PBEsol's_shift_eV": {"initial_state": -0.09, "final_state": 0.03}}, {"atom": "Si174", "place": "0.6 Å into the amorphous SiO₂ from interface 2", "bonds_angstrom": {"O258": 1.59, "O227": 1.617, "O223": 1.618, "O261": 1.63}, "iao_charge": 1.75, "Si 2p shift, eV": {"HSE06": -0.62, "r²SCAN": -0.67, "PBEsol": -0.66}, "parts_of_PBEsol's_shift_eV": {"initial_state": -0.14, "final_state": -0.52}}, {"atom": "Zr2", "place": "1.3 Å into the orthorhombic Hf₀.₅Zr₀.₅O₂ from interface 2", "bonds_angstrom": {"O112": 1.979, "O124": 2.012, "O261": 2.044, "O201": 2.154, "O110": 2.251, "O188": 2.279, "O99": 2.678}, "iao_charge": 1.65, "Zr 3d shift, eV": {"HSE06": 0.18, "r²SCAN": 0.17, "PBEsol": 0.16}, "parts_of_PBEsol's_shift_eV": {"initial_state": 0.01, "final_state": 0.15}}], "with_the_defect": [{"charge": "+1", "net_spin_moment_mu_B": 0, "Fermi levels at which our DFT code's HSE06 has it lowest of the charges that stayed at the defect, in eV over the valence edge of orthorhombic Hf₀.₅Zr₀.₅O₂ where that layer comes nearest, in a gap of 5.57 eV": [0.0, 3.71], "place": "0.4 Å into the orthorhombic Hf₀.₅Zr₀.₅O₂ from interface 2", "new_bonds_angstrom": {"O124–H262": 0.97}, "broken_bonds_angstrom": {"Zr11–O124": 3.07}, "atoms_with_a_hole": [{"atom": "O124", "which": "bonded to the added H", "place": "1.1 Å into the orthorhombic Hf₀.₅Zr₀.₅O₂ from interface 2", "bonds_angstrom": {"H262": 0.974, "Zr2": 2.133, "Hf6": 2.18}, "bond_angles_degrees": [105, 108, 143], "iao_charge": -0.79, "O 1s shift, eV": {"HSE06": 2.31, "r²SCAN": 2.29, "PBEsol": 2.08}, "parts_of_PBEsol's_shift_eV": {"initial_state": 1.2, "final_state": 0.88}, "change_eV": {"HSE06": 2.37, "r²SCAN": 2.34, "PBEsol": 2.14}, "parts_of_PBEsol's_change_eV": {"initial_state": 1.28, "final_state": 0.86}, "size_check_eV": -0.01}, {"atom": "Si174", "which": "3.5 Å from the defect's centre", "place": "0.6 Å into the amorphous SiO₂ from interface 2", "bonds_angstrom": {"O258": 1.587, "O227": 1.621, "O223": 1.625, "O261": 1.637}, "iao_charge": 1.76, "Si 2p shift, eV": {"HSE06": -0.39, "r²SCAN": -0.46, "PBEsol": -0.46}, "parts_of_PBEsol's_shift_eV": {"initial_state": 0.07, "final_state": -0.53}, "change_eV": {"HSE06": 0.22, "r²SCAN": 0.21, "PBEsol": 0.19}, "parts_of_PBEsol's_change_eV": {"initial_state": 0.21, "final_state": -0.02}, "size_check_eV": -0.01}, {"atom": "Zr2", "which": "2.6 Å from the defect's centre", "place": "1.2 Å into the orthorhombic Hf₀.₅Zr₀.₅O₂ from interface 2", "bonds_angstrom": {"O112": 1.972, "O261": 2.045, "O124": 2.133, "O188": 2.135, "O201": 2.176, "O110": 2.196, "O99": 2.668}, "iao_charge": 1.66, "Zr 3d shift, eV": {"HSE06": 0.64, "r²SCAN": 0.6, "PBEsol": 0.56}, "parts_of_PBEsol's_shift_eV": {"initial_state": 0.41, "final_state": 0.15}, "change_eV": {"HSE06": 0.46, "r²SCAN": 0.44, "PBEsol": 0.4}, "parts_of_PBEsol's_change_eV": {"initial_state": 0.4, "final_state": 0.0}, "size_check_eV": -0.01}], "near_atoms_angstrom": {"H262": [0.0, 0.0, 0.0], "O124": [-0.23, 0.67, 0.67], "O144": [0.64, -1.99, -0.33], "O201": [-1.81, -1.23, -0.17], "O249": [2.25, 0.18, -0.29], "Zr2": [-2.36, 0.66, 0.76], "Hf6": [1.52, 1.95, 0.96], "Zr5": [2.25, -1.47, 0.89], "O104": [1.81, 0.22, 2.31], "Hf7": [-0.84, -2.65, 1.04], "O99": [-1.55, -1.21, 2.49], "O116": [0.83, -2.15, 2.23], "O223": [0.33, 3.24, -0.15], "O261": [-2.29, 2.42, -0.27], "Zr11": [0.21, -0.47, 3.5], "Si174": [-1.06, 3.24, -0.99], "Si158": [-3.18, -1.41, -1.03]}, "PBEsol's initial-state changes of the near atoms' lines, with no hole, eV": {"O124 1s": 1.28, "O144 1s": 0.37, "O201 1s": 0.24, "O249 1s": 0.29, "Zr2 3d": 0.4, "Hf6 4f": 0.24, "Zr5 3d": 0.24, "O104 1s": 0.28, "Hf7 4f": 0.22, "O99 1s": 0.32, "O116 1s": 0.24, "O223 1s": 0.17, "O261 1s": 0.18, "Zr11 3d": 0.17, "Si174 2p": 0.21, "Si158 2p": 0.32}}, {"charge": "−1", "net_spin_moment_mu_B": 0, "Fermi levels at which our DFT code's HSE06 has it lowest of the charges that stayed at the defect, in eV over the valence edge of orthorhombic Hf₀.₅Zr₀.₅O₂ where that layer comes nearest, in a gap of 5.57 eV": [3.72, 5.57], "place": "0.4 Å into the amorphous SiO₂ from interface 2", "new_bonds_angstrom": {"Zr2–H262": 2.15, "Si174–H262": 1.62}, "broken_bonds_angstrom": {"Zr2–O99": 3.0}, "atoms_with_a_hole": [{"atom": "O124", "which": "2.4 Å from the defect's centre", "place": "1.9 Å into the orthorhombic Hf₀.₅Zr₀.₅O₂ from interface 2", "bonds_angstrom": {"Zr2": 2.036, "Hf6": 2.145, "Zr11": 2.172}, "bond_angles_degrees": [105, 122, 131], "iao_charge": -0.8, "O 1s shift, eV": {"HSE06": -0.37, "r²SCAN": -0.35, "PBEsol": -0.33}, "parts_of_PBEsol's_shift_eV": {"initial_state": -0.33, "final_state": 0.0}, "change_eV": {"HSE06": -0.32, "r²SCAN": -0.3, "PBEsol": -0.27}, "parts_of_PBEsol's_change_eV": {"initial_state": -0.24, "final_state": -0.03}, "size_check_eV": 0.0}, {"atom": "Si174", "which": "bonded to the added H", "place": "0.5 Å into the amorphous SiO₂ from interface 2", "bonds_angstrom": {"O258": 1.609, "H262": 1.623, "O223": 1.675, "O261": 1.692, "O227": 1.737}, "iao_charge": 1.58, "Si 2p shift, eV": {"HSE06": -1.32, "r²SCAN": -1.35, "PBEsol": -1.32}, "parts_of_PBEsol's_shift_eV": {"initial_state": -0.56, "final_state": -0.76}, "change_eV": {"HSE06": -0.7, "r²SCAN": -0.68, "PBEsol": -0.66}, "parts_of_PBEsol's_change_eV": {"initial_state": -0.42, "final_state": -0.24}, "size_check_eV": 0.0}, {"atom": "Zr2", "which": "bonded to the added H", "place": "1.1 Å into the orthorhombic Hf₀.₅Zr₀.₅O₂ from interface 2", "bonds_angstrom": {"O261": 2.026, "O124": 2.036, "O112": 2.042, "H262": 2.147, "O201": 2.172, "O110": 2.265, "O188": 2.292}, "iao_charge": 1.6, "Zr 3d shift, eV": {"HSE06": -0.25, "r²SCAN": -0.23, "PBEsol": -0.22}, "parts_of_PBEsol's_shift_eV": {"initial_state": -0.32, "final_state": 0.1}, "change_eV": {"HSE06": -0.43, "r²SCAN": -0.4, "PBEsol": -0.38}, "parts_of_PBEsol's_change_eV": {"initial_state": -0.33, "final_state": -0.05}, "size_check_eV": -0.01}], "near_atoms_angstrom": {"H262": [0.0, 0.0, 0.0], "Si174": [-0.31, 1.59, -0.12], "Zr2": [-1.41, -0.56, 1.52], "O261": [-1.81, 1.15, 0.52], "O258": [-0.16, 1.51, -1.72], "O223": [1.09, 1.89, 0.76], "O124": [0.49, -0.64, 2.25], "O201": [-1.04, -2.53, 0.68], "Hf6": [2.22, 0.56, 1.83], "O249": [2.93, -1.13, 0.44], "O227": [-0.75, 3.23, 0.23], "O188": [-3.08, -1.27, 0.12], "Si158": [-2.39, -2.7, -0.21], "Si184": [-1.02, 1.69, -3.05], "O110": [-1.73, 1.03, 3.09], "O144": [1.4, -3.39, 0.42], "O200": [3.65, 1.18, 0.32]}, "PBEsol's initial-state changes of the near atoms' lines, with no hole, eV": {"Si174 2p": -0.42, "Zr2 3d": -0.33, "O261 1s": -0.59, "O258 1s": -0.87, "O223 1s": -0.53, "O124 1s": -0.24, "O201 1s": -0.3, "Hf6 4f": -0.18, "O249 1s": -0.17, "O227 1s": -0.76, "O188 1s": -0.3, "Si158 2p": -0.26, "Si184 2p": -0.47, "O110 1s": -0.17, "O144 1s": -0.22, "O200 1s": -0.22}}], "agreement_of_the_functionals_on_the_changes": {"margin": 0.1, "all methods": {"on_each_atom's_sign": {"agree": 6, "disagree": 0}, "on_each_pair's_order": {"agree": 14, "disagree": 0, "too_close_to_tell": 1}}, "r²SCAN against HSE06": {"on_each_atom's_sign": {"agree": 6, "disagree": 0}, "on_each_pair's_order": {"agree": 14, "disagree": 0, "too_close_to_tell": 1}, "mean_difference": 0.00167, "mean_absolute_difference_as_percent_of_the_mean_size": 2.9, "mean_absolute_difference_in_changes_between_atoms_as_percent_of_their_mean_size": 2.4}, "PBEsol against HSE06": {"on_each_atom's_sign": {"agree": 6, "disagree": 0}, "on_each_pair's_order": {"agree": 15, "disagree": 0}, "mean_difference": -0.03, "mean_absolute_difference_as_percent_of_the_mean_size": 10.2, "mean_absolute_difference_in_changes_between_atoms_as_percent_of_their_mean_size": 9.7}}, "median minutes for one hole on 32 CPUs, with each functional starting from the last one's orbitals": {"PBEsol": 6.7, "r²SCAN": 7.0, "HSE06": 40.4}, "run_times": ["single points of the ground state in VASP, in PBEsol, then r²SCAN, then HSE06, 3 runs (261 to 262 atoms): 4,125 to 6,824 s each on 32 vCPUs (AMD EPYC).", "single points with a core hole in VASP, in PBEsol, then r²SCAN, then HSE06, 21 runs (261 to 262 atoms): 2,094 to 4,932 s each on 32 vCPUs (AMD EPYC, Intel Xeon)."]}